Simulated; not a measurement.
{"formula": "ZnMnSi2O6", "space_group": "C2/c", "property": "effective masses", "method": {"name": "r²SCAN+U without spin–orbit coupling or phonons, as the bare bands' conductivity masses, averaged over each edge's carriers at 300 K", "program": "The DFT code and BoltzTraP2 26.3.1"}, "notes": ["A carrier's mass is the harmonic mean over directions.", "The distance to the next band is the least at one k-point, among the states within 0.1 eV of the edge.", "The moments are held in their order, which a real crystal may have lost at 300 K. Another order, even of nearly the same energy, can halve or double a heavy mass.", "Values are capped at 50 mₑ. A heavier mass is only rough, and the interpolation's noise can make it far too light.", "These masses can depend strongly on the U, and with the same U two codes differed by a quarter in one of our tests. Real carriers in such a crystal may hop as small polarons, which are left out.", "The remaining notes are on the crystal's structure and ground state.", "In our tests on oxides of divalent Mn or Ni, the gap in r²SCAN with a U was mostly too narrow, by up to 1.8 eV.", "r²SCAN+U can choose the wrong magnetic order, or give one to a crystal that really has none."], "caution": "Some of these results are doubtful; see the notes after them.", "values": {"electron_mass_mₑ": 0.47, "electron_masses_by_direction_mₑ": {"at 14° from the normal to the ab plane": 0.41, "along b": 0.48, "at 14° from a": 0.52}, "electron_density_of_states_mass_mₑ": 0.46, "effective_density_of_conduction_states_at_300_K_per_cm3": 7.9e+18, "distance_to_the_next_conduction_band_of_its_spin_eV": 1.52, "hole_mass_mₑ": 20, "hole_masses_by_direction_mₑ": {"at 3° from c": 7.2, "at 3° from the normal to the bc plane": "over 50", "along b": "over 50"}, "hole_density_of_states_mass_mₑ": 12, "effective_density_of_valence_states_at_300_K_per_cm3": 1.1e+21, "distance_to_the_next_valence_band_of_its_spin_eV": 0.02}, "structure": {"cell": {"a": 9.823, "b": 9.398, "c": 5.355, "beta": 110.96}, "sites": [["Zn", "4e", 0, 0.236, 0.25], ["Mn", "4e", 0, 0.8941, 0.25], ["Si", "8f", 0.1958, 0.4172, 0.7186], ["O", "8f", 0.1177, 0.266, 0.6167], ["O", "8f", 0.1265, 0.0867, 0.1627], ["O", "8f", 0.1451, 0.4756, 0.9599]], "relaxed_in": "r²SCAN+U (U = 1.7 eV on Mn)", "starting_structure": "a calculated one from the Materials Project"}, "ground_state": {"method": "r²SCAN+U", "program": "dft", "energy_above_hull_meV_per_atom": 11, "magnetic_order": "antiferromagnetic"}, "notes_on_the_results": {"notes": ["Holes: 7.25 mₑ at 3° from c, 110 at 3° from the normal to the bc plane and 290 along b, with a harmonic mean of 19.9. Their density-of-states mass, with all bands and valleys, is 12.1 mₑ. At the edge's own wavevector, the next band of its spin lies 0.33 eV lower. Among the states within 0.1 eV of the edge, that vertical distance falls to about 0.02 eV.", "The magnetic cell is twice as large as the crystal's primitive cell. That folds the bands, so the next band can be the same one, brought from another wavevector."], "on_the_method": {"known_error": "We have no test on magnets or on bands as narrow as its holes', whose masses depend strongly on the functional and the U, and whose real carriers often hop as small polarons."}}, "run_times": {"this_property": ["r²SCAN+U single point with band energies, 5 runs (40 atoms, 84 k-points, spin-polarised): from 39 s (bands at 48 k-points) to 2.2 min (bands at 320 k-points) on 16 vCPUs (AMD EPYC), summing to 8.1 min.", "BoltzTraP2, band interpolation and Boltzmann transport (40 atoms, 8 bands, 299 irreducible k-points): 4 s on 4 vCPUs (AMD EPYC).", "Together these used 2.2 vCPU-hours."]}}